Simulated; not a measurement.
{"formula": "WO2Br2", "space_group": "Cc", "property": "one free layer's structure and bands, and the energy to peel it off the crystal", "method": {"name": "r²SCAN+rVV10, with HSE06 for the gap that is marked so", "program": "dft", "known_error": "In our tests its exfoliation energies lay within the wide scatter of measurements for three crystals and 35% under the one measurement for a fourth, the gaps of 11 monolayers were on average a fifth narrower than tunnelling spectra give on a substrate (which itself narrows them), and the ionisation energies of three dichalcogenides were within 0.15 eV of the usual values on a substrate, so that with the narrow gaps their affinities came out 0.4 to 0.6 eV too large, while wide-gap BN's ionisation energy was 1.5 eV too small. Those tests were all without HSE06."}, "notes": ["X lies along the layer's a, and Y along its b.", "The layer's other figures leave out spin–orbit coupling.", "The shortest contact between the crystal's layers is Br–Br.", "The layer was relaxed with about 14 Å of vacuum between its images, keeping its symmetry, and wasn't tested for distortions or unstable vibrations. Its cell is converged to about 0.3% by its stress, with any steps made between relaxations in fixed cells.", "The space group and the ground state are the bulk crystal's, as are the sizes of the errors in the later notes, though their warnings about the method hold for the layer too.", "The remaining notes are on the crystal's structure and ground state.", "The gap in r²SCAN+rVV10 is typically 20 to 30% too narrow, by our tests.", "With spin–orbit coupling a gap in r²SCAN+rVV10 is usually too narrow, so it needn't be nearer the real one than the gap without."], "caution": "Some of these results are doubtful; see the notes after them.", "structure": {"free_layer": {"layer_group_in_its_standard_setting": "pb2_1m", "cell": {"a": 3.86, "b": 7.568, "gamma": 90.0}, "columns": ["element", "x", "y", "height_Å"], "atoms": [["W", 0.4431, 0.6179, 0.0], ["W", 0.5569, 0.1179, 0.0], ["O", 0.0116, 0.1316, 0.0], ["O", 0.4937, 0.3827, 0.0], ["O", 0.5063, 0.8827, 0.0], ["O", 0.9884, 0.6316, 0.0], ["Br", 0.4918, 0.1443, -2.436], ["Br", 0.5082, 0.6443, -2.436], ["Br", 0.4918, 0.1443, 2.436], ["Br", 0.5082, 0.6443, 2.436]], "relaxed_in": "r²SCAN+rVV10"}, "bulk_crystal": {"cell": {"a": 15.64, "b": 3.86, "c": 7.568, "beta": 103.96}, "sites": [["W", "4a", 0, 0.0575, 0], ["O", "4a", 0, 0.0064, 0.7649], ["O", "4a", 0, 0.4878, 0.5137], ["Br", "4a", 0.1605, 0.0083, 0.6072], ["Br", "4a", 0.3395, 0.4918, 0.9472]], "relaxed_in": "r²SCAN+rVV10", "starting_structure": "a calculated one from the Open Quantum Materials Database"}}, "values": {"exfoliation_energy_meV_per_Å2": 14.1, "exfoliation_energy_meV_per_atom": 41, "layer_band_gap_eV": 1.46, "layer_gap_is_direct": null, "layer_least_direct_gap_eV": 1.56, "layer_least_direct_gap_at": "Γ", "layer_band_gap_hse06_eV": 2.03, "layer_band_gap_with_spin_orbit_eV": 1.4, "layer_ionisation_energy_eV": 7.16, "layer_electron_affinity_eV": 5.71, "layer_magnetic_order": "none", "layer_thickness_between_outermost_nuclei_Å": 4.87, "layer_strain_when_freed_percent": 0.0, "layer_spacing_in_the_crystal_Å": 7.59, "shortest_contact_between_layers_Å": 3.8}, "ground_state": {"method": "r²SCAN+rVV10", "program": "dft", "energy_above_hull_meV_per_atom": 0, "magnetic_order": "none"}, "notes_on_the_results": {"notes": ["The layer's gap comes out indirect, with its valence top at X and its conduction bottom at Γ, but by under 0.1 eV, too little for the method to settle.", "In HSE06, by the DFT code, at the same positions and without spin–orbit coupling, the layer's gap is 2.03 eV, indirect by 0.12 eV. The crystal's gap in HSE06 is 2.00 eV.", "In the DFT code's r²SCAN+rVV10, the layer's gap is 1.40 eV with spin–orbit coupling and 1.46 eV without."]}, "run_times": {"this_property": ["r²SCAN+rVV10 single point, 6 runs (10 atoms): from 11 s (12 k-points, cell with vacuum) to 16 s (18 k-points, cell with vacuum) on 4 vCPUs, summing to 83 s.", "r²SCAN+rVV10 relaxation in a fixed cell, 3 runs (10 atoms, 18 k-points, cell with vacuum): from 20 s (4 steps) to 23 s (6 steps) on 4 vCPUs (AMD EPYC), summing to 65 s.", "r²SCAN+rVV10 single point with band energies, 4 runs (10 atoms, 18 k-points): from 10 s (bands at 34 k-points, cell with vacuum) to 15 s (bands at 45 k-points, cell with vacuum) on 16 vCPUs, summing to 48 s.", "HSE06 single point with band energies (10 atoms, 30 k-points, bands at 4 k-points): 31 s on 32 vCPUs (AMD EPYC).", "HSE06 single point with band energies (10 atoms, 80 k-points, bands at 4 k-points): 25 s on 16 vCPUs (AMD EPYC).", "r²SCAN+rVV10+SOC single point with band energies (10 atoms, 12 k-points, bands at 14 k-points, cell with vacuum): 12 s on 16 vCPUs (AMD EPYC).", "Together these used 49 vCPU-minutes."]}}